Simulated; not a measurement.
{"formula": "Ta3B4", "space_group": "Immm", "property": "core-level shift in X-ray photoemission", "of": {"line": "Ta 4f", "reference": "tantalum, in space group 229"}, "method": {"name": "r²SCAN without spin–orbit coupling, with a core electron lifted to the Fermi level on one atom in a supercell of 63 atoms, and the valence electrons relaxed (ΔSCF). Our own script subtracts the reference crystal's result", "program": "VASP 6.6.1", "known_error": "In our tests on 43 lines of metals it missed the measured shifts by 0.3 eV on average, and Pd's and Pt's in intermetallics were about 0.6 too high."}, "notes": ["The sites of Ta are numbered as the structure lists them, and a value without a site is the mean over its atoms.", "A positive shift is a higher binding energy than the reference's. The initial-state part is from the level's depth in the ground state, and the screening part is positive where the hole is screened less well than in the reference. Satellites, vibrations and surfaces are left out.", "The level's depth is from the crystal's own cell, and the screening part from two runs of the supercell with the same settings, with the hole and without. There the hole's atom is a species of its own, and the others may have softer PAW files.", "The reference was calculated at its measured structure."], "structure": {"cell": {"a": 3.134, "b": 3.285, "c": 14.01}, "sites": [["Ta", "2a", 0, 0, 0], ["Ta", "4j", 0.5, 0, 0.1852], ["B", "4i", 0, 0, 0.4358], ["B", "4j", 0.5, 0, 0.3666]], "relaxed_in": "r²SCAN", "starting_structure": "a calculated one from the Materials Project"}, "values": {"binding_energy_from_the_fermi_level_eV": 23.03, "binding_energy_shift_eV": 1.43, "initial_state_part_eV": 1.24, "screening_part_eV": 0.19, "binding_energy_from_the_fermi_level_by_site_eV": {"Ta1": 23.45, "Ta2": 22.82}, "binding_energy_shift_by_site_eV": {"Ta1": 1.85, "Ta2": 1.22}, "initial_state_part_by_site_eV": {"Ta1": 1.71, "Ta2": 1.0}, "screening_part_by_site_eV": {"Ta1": 0.14, "Ta2": 0.22}, "counted_from": "the Fermi level", "reference_counted_from": "the Fermi level"}, "ground_state": {"method": "r²SCAN", "program": "our DFT code", "energy_above_hull_meV_per_atom": 0, "magnetic_order": "none"}, "run_times": {"this_property": ["VASP, r²SCAN ground state with its core levels, 2 runs: 19 s (1 atom, 23×23×23 k-mesh) and 3.0 min (7 atoms, 1,296 k-points) on 16 vCPUs.", "VASP, r²SCAN ΔSCF core-level binding energy from a ground state and a core-hole run, 3 runs: from 5.0 min (27 atoms, 4×4×4 k-mesh) to 10 min (63 atoms, 48 k-points) on 16 vCPUs (Intel Xeon), summing to 25 min.", "Together these used 7.6 vCPU-hours.", "Its runs, timed or not, include those on its reference."]}}